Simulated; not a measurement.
{"formula": "CaPb2Br6", "space_group": "R-3m", "property": "refractive index and optical absorption", "method": {"name": "r²SCAN with spin–orbit coupling, by independent particles, with the shift that would give HSE06's gap without the coupling, and without excitons, local fields or phonons", "program": "dft", "known_error": "In our tests it missed 15 measured gaps of compounds of Tl, Pb or Bi by 0.4 eV on average, mostly too low, and eight refractive indices were 4% too high."}, "notes": ["Each transition is smeared by 0.1 eV, which limits how well an onset is placed.", "Local fields would lower the index and the absorption most for light polarised perpendicular to its layers. In our tests on four layered semiconductors, that index less the one within the layers was 0.2 to 0.6 too high, so a large birefringence may be half the real one, and a small one many times too small or of the wrong sign.", "If this is a halide perovskite, its gap with the coupling is far too narrow: in our tests by 0.5 eV with germanium, and in static cubic cells by 1.1 to 2.1 with tin and 1.5 with lead.", "The remaining notes are on the crystal's structure and ground state.", "Without spin–orbit coupling, the gap in r²SCAN+rVV10 of a halide of Tl or Pb is typically about 10% too narrow.", "With spin–orbit coupling a gap in r²SCAN+rVV10 is usually too narrow, so it needn't be nearer the real one than the gap without."], "values": {"refractive_index_at_long_wavelengths": 2.12, "electronic_permittivity": 4.48, "refractive_index_at_589_nm": 2.23, "refractive_index_at_589_nm_by_polarisation": {"across c": 2.26, "along c": 2.18}, "birefringence_at_long_wavelengths": 0.063, "birefringence_at_589_nm": 0.08, "abbe_number": 12, "onset_of_direct_absorption_at_1_per_μm_eV": 3.01, "onset_above_band_gap_eV": 0.06, "onset_of_direct_absorption_at_10_per_μm_eV": 3.57, "direct_absorption_at_589_nm_per_μm": 0, "efficiency_of_an_ideal_solar_cell_0.5_μm_thick_by_direct_absorption_percent": 4.4}, "structure": {"cell": {"a": 4.336, "c": 56.617}, "sites": [["Ca", "3a", 0, 0, 0], ["Pb", "6c", 0, 0, 0.4435], ["Br", "6c", 0, 0, 0.0799], ["Br", "6c", 0, 0, 0.1929], ["Br", "6c", 0, 0, 0.3068]], "relaxed_in": "r²SCAN+rVV10", "starting_structure": "a calculated one, made by putting other elements into a structure from the Materials Project or the Crystallography Open Database and relaxing it with the learned potential PET-OMat"}, "ground_state": {"method": "r²SCAN+rVV10", "program": "dft", "energy_above_hull_meV_per_atom": 31, "magnetic_order": "none"}, "notes_on_the_results": {"notes": ["Every transition is moved up by 0.44 eV, which without the coupling would make the least direct gap 3.52 eV, as in HSE06. The coupling narrows r²SCAN's least direct gap by 0.57 eV, to 2.51 eV, which the shift makes 2.95 eV. It narrows r²SCAN's band gap by 0.57 eV, and the same change turns the 3.52 eV in HSE06 into 2.95 eV.", "The polarisations' onsets lie close together: their spread, from where one reaches 1 per μm to where all do, is 0.04 eV.", "Up to 10 eV, the mean ε₂, smoothed by 0.1 eV, has peaks of 5.0 at 4.3 eV, 6.2 at 5.1 eV and 6.8 at 6.4 eV.", "Sunlight (AM1.5G) offers 2.2 mA/cm² above the band gap of 2.95 eV, of which a film 500 nm thick on a mirror, with no reflection at its front, absorbs 1.8. With only the radiative loss of a perfect absorber with that gap, a film's efficiency would be 4.4%.", "Without the coupling, by the same functional and shift, absorption would reach 1 per μm at 3.85 eV, which is 0.33 eV above its band gap of 3.52 eV; the spread between polarisations would be 0.52 eV; the index at 589 nm would be 2.15; the Abbe number would be 17.1; a film's efficiency would be 0.6%.", "The remaining notes are on the crystal's structure and ground state.", "Another structure of this formula, one from Alexandria in space group C2/m, lies 18 meV per atom below the crystal."]}, "run_times": {"this_property": ["r²SCAN single point, 2 runs (9 atoms): 4 s (49 k-points) and 13 s (169 k-points) on 4 vCPUs.", "r²SCAN single point with band energies, 2 runs (9 atoms, 49 k-points): 6 s (bands at 28 k-points) and 9 s (bands at 3 k-points) on 4 vCPUs.", "HSE06 single point with band energies (9 atoms, 25 k-points, bands at 4 k-points): 12 s on 16 vCPUs (Intel Xeon).", "r²SCAN+SOC single point with band energies (9 atoms, 49 k-points, with a search for the band edges over many further k-points): 13 s on 16 vCPUs (Intel Xeon).", "r²SCAN+SOC single point with independent-particle optics (9 atoms, 64 k-points, 4,096-point k-mesh for the optics, 196 bands): 3.2 min on 16 vCPUs (AMD EPYC).", "r²SCAN single point with independent-particle optics (9 atoms, 64 k-points, 4,096-point k-mesh for the optics, 98 bands): 22 s on 16 vCPUs (AMD EPYC).", "r²SCAN single point with independent-particle optics (9 atoms, 64 k-points, 98 bands, k·p interpolation between the k-points): 42 s on 4 vCPUs (Intel Xeon).", "Together these used 68 vCPU-minutes."]}}